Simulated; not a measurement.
{"formula": "HfIr2Si2", "space_group": "P4/nmm", "property": "optical response and colour of a metal", "method": {"name": "r²SCAN", "program": "dft", "known_error": "In our tests on 21 metals, its reflectance near 633 nm missed the measured one by 4 percentage points in the median, but by 19 to 28 in copper, TiN and AuAl₂, and in an earlier test by 38 in VN."}, "notes": ["The spectrum is that of independent particles, without local fields or spin–orbit coupling. The free electrons' damping isn't calculated, but taken as 0.1 eV. The transitions between bands are smeared by 0.1 eV, and their lifetimes, which would smooth peaks and dips, are left out.", "A reflectance is a flat surface's at normal incidence, and the colour is that of its mirror reflection in daylight. They and ε are means over polarisations. The film is free-standing and has that mean ε, and the sunlight is AM1.5G. The sphere is far smaller than the wavelength, and a value for a range is a mean over photon energy. The dip is the lowest clear local minimum from 390 to 750 nm, and its place is only rough.", "The lowest plasmon is taken as the first energy at which ε₁ rises through zero with an ε₂ under 2, or under 5 if that zero is sharp. The strongest peak of energy loss can lie far higher. Over 8 eV ε₁ often grazes zero, so the plasmon can be many eV wide, and another zero could have counted. Its energy hasn't been tested against measurement."], "values": {"unscreened_plasma_energy_of_free_electrons_eV": 4.0, "least_unscreened_plasma_energy_over_polarisations_eV": 3.26, "polarisation_of_plasmon_and_onset": "across c", "lowest_plasmon_eV": 22.34, "interband_onset_eV": null, "reflectance_percent": {"450 nm": 46, "550 nm": 45, "633 nm": 48, "650 nm": 49}, "permittivity_at_633_nm": {"ε1": 3.6, "ε2": 16}, "dip_in_reflectance": {"wavelength_nm": 570, "reflectance_percent": 44}, "interband_ε2": {"0.5 eV": 56, "0.75 eV": 29, "1 eV": 18, "1.25 eV": 14, "1.5 eV": 18, "2 eV": 15, "3 eV": 17, "5 eV": 9.7}, "colour_CIELAB": {"L*": 73, "a*": 2, "b*": -2, "C*": 2}, "sunlight_absorbed_by_an_opaque_piece_percent": 48, "daylight_through_a_10_nm_film_percent": 29, "width_of_hyperbolic_range_eV": 0.0, "absorption_of_a_small_sphere_in_water_um2_per_um3": {"400 to 700 nm": 12, "700 to 1350 nm": 6.5}, "mean_interband_ε2_from_800_to_2500_nm": 24}, "structure": {"origin_choice": 2, "cell": {"a": 3.957, "c": 9.949}, "sites": [["Hf", "2c", 0.25, 0.25, 0.2369], ["Ir", "2a", 0.75, 0.25, 0], ["Ir", "2c", 0.25, 0.25, 0.6332], ["Si", "2b", 0.75, 0.25, 0.5], ["Si", "2c", 0.25, 0.25, 0.8636]], "relaxed_in": "r²SCAN", "starting_structure": "a calculated one from the Alexandria database"}, "ground_state": {"method": "r²SCAN", "program": "dft", "energy_above_hull_meV_per_atom": 71, "magnetic_order": "none"}, "notes_on_the_results": {"notes": ["The free electrons' plasma energy is 4.00 eV (4.3 across c and 3.3 along c). The plasmon is given for light polarised across c, where the crystal conducts best. That polarisation's ε₁ first rises through zero at 1.13 eV, but with an ε₂ of 12 that is too damped to count as a plasmon. The lowest zero that is sharp, or has little loss, is the plasmon at 22.34 eV.", "Up to 8 eV, the mean ε₂ of the transitions between bands has local peaks of 21 at 1.6 eV and 18 at 2.9 eV. For light polarised across c, the ε₂ of the transitions between bands is already over 1 at 0.3 eV, the lowest energy that is looked at, so no onset is given. A clear window, in which it stays under 1 just above the plasmon, is looked for only where the plasmon lies under 5 eV.", "At 633 nm, by axis, ε is 7.4 + 15i across c and −4.0 + 18i along c. Depending on the polarisation, it reflects 44% across c and 57% along c, a contrast of 13 points.", "Between 0.5 and 5 eV, a small sphere of it in water absorbs with its most prominent peak at 1.14 eV, where its cross-section for each volume is 8.0 μm² per μm³ and ε is 0.39 + 12i for the polarisation that absorbs most. By 5 eV that cross-section has risen further, to 42. The sphere's plasmon needs ε₁ near −3.5 and a small ε₂.", "From 6.89 eV to 7.83 eV, ε₁ is negative for one polarisation and positive for another, and that is the widest of several such stretches. But to count as hyperbolic it has to be larger in size than ε₂ in both, and no such range is 0.05 eV wide. Within that stretch it comes nearest at 7.24 eV, where ε is 1.2 + 8.0i across c and −1.6 + 8.2i along c."]}, "run_times": {"this_property": ["r²SCAN single point with independent-particle optics (10 atoms, 384 k-points, 192-point k-mesh for the optics, 148 bands, k·p interpolation between the k-points): 77 s on 4 vCPUs (AMD EPYC)."]}}